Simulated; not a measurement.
{"material": "amorphous Si₀.₉Mg₀.₁O₁.₁₆N₀.₅ on GaN", "family": "amorphous insulators on GaN and silicon carbide", "design": {"channel": "GaN", "host": "Si", "guest": "Mg", "share": 0.1, "nitrogen": 0.3}, "what": "one periodic stack of amorphous Si₀.₉Mg₀.₁O₁.₁₆N₀.₅ and GaN(0001), with two interfaces", "formula": "Ga120Mg5H18N146O63Si44", "method": "Quenched from the melt with the learned potential PET-MAD, and partly relaxed in r²SCAN with the channel's inner planes held. The barriers use this stack's line-up, HSE06 edges for the channel, and dielectric-dependent PBE0 edges for the vibrating glass. The channel is two mirrored halves, whose backs are capped with hydrogen and face each other across a gap.", "check_against_measurements": {"summary": "Barriers for holes were compared with 18 photoemission values from three groups, mostly of simple oxides on GaN. A change of insulator within one group's values was 0.63 eV off, against 1.03 eV for predicting no change, but among the metal oxides alone it was hardly better than predicting no change. Barriers for electrons failed the same check (1.6 eV off, no better than no change), and oxynitrides, the interface's own dipole and the other properties are unchecked.", "properties": {"barrier for holes": {"bar": "missed, with an error in a change of 0.63 eV, where 0.5 was allowed and predicting no change gives 1.03", "least_change_taken_as_resolved": "0.65 eV"}}, "failed": {"barrier for electrons": "an error in a change of 1.63 eV, against a bar of 0.50 and 1.60 for predicting no change"}}, "known_limit": "Against 12 measured cases on GaN and SiC, ten of this method's conduction edges were within about 0.8 eV, as often high as low. MgO's was about 3 eV too low, and that of an oxide of Al and Ti 1.5 eV too high. So a change in the barrier for electrons between insulators was no better than predicting none.", "caveats": ["By our own rule, a cell is partly crystallised if its cations' strongest Bragg peak is over half a perfect crystal's. Glassy ones have 0.15 to 0.4 of it, and some lie between.", "The hybrid's gaps of these glasses can miss those of real films by about 2 eV either way. Silica's is 9.9 eV against a measured 8.9 (Afanas'ev and Stesmans, 2000), and MgO's barriers on GaN are 2.3 eV for holes and 0.1 for electrons, against a measured 1.2 and 2.8 (Supardan and colleagues, 2019)."], "against_photoemission": "This very pair wasn't compared. In the check's SiO₂ on GaN, the barrier for holes is within 0.1 eV of the median of 2 series of measurements (whose values span 1.2 eV). Nitrogen moves the valence edge, and this design may miss by another amount.", "quench_ps": 13.8, "partly_crystallised": false, "strongest_bragg_peak_of_the_cations": 0.23, "barriers_ev": {"electrons": 3.018, "holes": 0.476}, "r2scan_gap_at_one_k_point_ev": 0.179, "largest_force_left_ev_angstrom": 0.027, "structure_from_learned_potential": {"lattice_angstrom": [[9.567, 5.524, 0.0], [-9.567, 5.524, 0.0], [0.0, 0.0, 46.638]], "sites_fractional": [["Ga", 0.01, 0.5124, 0.6014], ["Ga", 0.1749, 0.8421, 0.6011], ["Ga", 0.0007, 0.9958, 0.6052], ["Ga", 0.1798, 0.3475, 0.6013], ["Ga", 0.3357, 0.6746, 0.6032], ["Ga", 0.3375, 0.1709, 0.6039], ["Ga", 0.5038, 0.5029, 0.6001], ["Ga", 0.6747, 0.8389, 0.5964], ["Ga", 0.5076, 0.0083, 0.5979], ["Ga", 0.6716, 0.3353, 0.6023], ["Ga", 0.8398, 0.6696, 0.6002], ["Ga", 0.8496, 0.1879, 0.6061], ["N", 0.1753, 0.6756, 0.5864], ["N", 0.34, 0.0091, 0.5863], ["N", 0.1668, 0.1698, 0.5906], ["N", 0.3423, 0.512, 0.5874], ["N", 0.5061, 0.8364, 0.5881], ["N", 0.5036, 0.3342, 0.5876], ["N", 0.6728, 0.6721, 0.5869], ["N", 0.8408, 0.0122, 0.5909], ["N", 0.6805, 0.1744, 0.5882], ["N", 0.8385, 0.503, 0.5875], ["N", 0.0052, 0.8362, 0.5873], ["N", 0.0117, 0.3445, 0.5882], ["Ga", 0.1676, 0.6678, 0.5456], ["Ga", 0.333, 0.0012, 0.5454], ["Ga", 0.1671, 0.1668, 0.5473], ["Ga", 0.3341, 0.5018, 0.5458], ["Ga", 0.4988, 0.8324, 0.5453], ["Ga", 0.5001, 0.3318, 0.5461], ["Ga", 0.6673, 0.6661, 0.5449], ["Ga", 0.8368, 0.0043, 0.5466], ["Ga", 0.67, 0.1691, 0.5462], ["Ga", 0.8341, 0.5, 0.5459], ["Ga", 0.0012, 0.8338, 0.5459], ["Ga", 0.0015, 0.3349, 0.5464], ["N", 0.0, 0.5, 0.5322], ["N", 0.1667, 0.8333, 0.5322], ["N", 0.0, 0.0, 0.5322], ["N", 0.1667, 0.3333, 0.5322], ["N", 0.3333, 0.6667, 0.5322], ["N", 0.3333, 0.1667, 0.5322], ["N", 0.5, 0.5, 0.5322], ["N", 0.6667, 0.8333, 0.5322], ["N", 0.5, 0.0, 0.5322], ["N", 0.6667, 0.3333, 0.5322], ["N", 0.8333, 0.6667, 0.5322], ["N", 0.8333, 0.1667, 0.5322], ["Ga", 0.0, 0.5, 0.4902], ["Ga", 0.1667, 0.8333, 0.4902], ["Ga", 0.0, 0.0, 0.4902], ["Ga", 0.1667, 0.3333, 0.4902], ["Ga", 0.3333, 0.6667, 0.4902], ["Ga", 0.3333, 0.1667, 0.4902], ["Ga", 0.5, 0.5, 0.4902], ["Ga", 0.6667, 0.8333, 0.4902], ["Ga", 0.5, 0.0, 0.4902], ["Ga", 0.6667, 0.3333, 0.4902], ["Ga", 0.8333, 0.6667, 0.4902], ["Ga", 0.8333, 0.1667, 0.4902], ["N", 0.1667, 0.6667, 0.4765], ["N", 0.3333, 1.0, 0.4765], ["N", 0.1667, 0.1667, 0.4765], ["N", 0.3333, 0.5, 0.4765], ["N", 0.5, 0.8333, 0.4765], ["N", 0.5, 0.3333, 0.4765], ["N", 0.6667, 0.6667, 0.4765], ["N", 0.8333, 1.0, 0.4765], ["N", 0.6667, 0.1667, 0.4765], ["N", 0.8333, 0.5, 0.4765], ["N", 0.0, 0.8333, 0.4765], ["N", 1.0, 0.3333, 0.4765], ["Ga", 0.1667, 0.6667, 0.4345], ["Ga", 0.3333, 1.0, 0.4345], ["Ga", 0.1667, 0.1667, 0.4345], ["Ga", 0.3333, 0.5, 0.4345], ["Ga", 0.5, 0.8333, 0.4345], ["Ga", 0.5, 0.3333, 0.4345], ["Ga", 0.6667, 0.6667, 0.4345], ["Ga", 0.8333, 1.0, 0.4345], ["Ga", 0.6667, 0.1667, 0.4345], ["Ga", 0.8333, 0.5, 0.4345], ["Ga", 0.0, 0.8333, 0.4345], ["Ga", 1.0, 0.3333, 0.4345], ["N", 0.0, 0.5, 0.4208], ["N", 0.1667, 0.8333, 0.4208], ["N", 0.0, 0.0, 0.4208], ["N", 0.1667, 0.3333, 0.4208], ["N", 0.3333, 0.6667, 0.4208], ["N", 0.3333, 0.1667, 0.4208], ["N", 0.5, 0.5, 0.4208], ["N", 0.6667, 0.8333, 0.4208], ["N", 0.5, 0.0, 0.4208], ["N", 0.6667, 0.3333, 0.4208], ["N", 0.8333, 0.6667, 0.4208], ["N", 0.8333, 0.1667, 0.4208], ["Ga", 0.0, 0.5, 0.3789], ["Ga", 0.1667, 0.8333, 0.3789], ["Ga", 0.0, 0.0, 0.3789], ["Ga", 0.1667, 0.3333, 0.3789], ["Ga", 0.3333, 0.6667, 0.3789], ["Ga", 0.3333, 0.1667, 0.3789], ["Ga", 0.5, 0.5, 0.3789], ["Ga", 0.6667, 0.8333, 0.3789], ["Ga", 0.5, 0.0, 0.3789], ["Ga", 0.6667, 0.3333, 0.3789], ["Ga", 0.8333, 0.6667, 0.3789], ["Ga", 0.8333, 0.1667, 0.3789], ["N", 0.1667, 0.6667, 0.3651], ["N", 0.3333, 1.0, 0.3651], ["N", 0.1667, 0.1667, 0.3651], ["N", 0.3333, 0.5, 0.3651], ["N", 0.5, 0.8333, 0.3651], ["N", 0.5, 0.3333, 0.3651], ["N", 0.6667, 0.6667, 0.3651], ["N", 0.8333, 1.0, 0.3651], ["N", 0.6667, 0.1667, 0.3651], ["N", 0.8333, 0.5, 0.3651], ["N", 0.0, 0.8333, 0.3651], ["N", 1.0, 0.3333, 0.3651], ["H", 0.3333, 1.0, 0.3433], ["H", 0.1667, 0.1667, 0.3433], ["H", 0.3333, 0.5, 0.3433], ["H", 0.5, 0.8333, 0.3433], ["H", 0.6667, 0.6667, 0.3433], ["H", 0.6667, 0.1667, 0.3433], ["H", 0.8333, 0.5, 0.3433], ["H", 0.0, 0.8333, 0.3433], ["H", 1.0, 0.3333, 0.3433], ["Ga", 0.9914, 0.4746, 0.998], ["Ga", 0.1608, 0.8251, 0.0012], ["Ga", 0.0033, 0.0028, 0.0003], ["Ga", 0.1835, 0.3376, 0.0043], ["Ga", 0.3183, 0.6545, 0.0044], ["Ga", 0.3359, 0.1633, 0.0006], ["Ga", 0.4766, 0.4817, 0.0007], ["Ga", 0.6603, 0.8275, 0.9996], ["Ga", 0.4926, 0.9931, 0.9977], ["Ga", 0.6623, 0.3309, 0.998], ["Ga", 0.828, 0.6653, 0.0007], ["Ga", 0.8459, 0.1845, 0.9977], ["N", 0.1504, 0.6545, 0.0137], ["N", 0.3295, 0.9925, 0.0134], ["N", 0.1688, 0.1608, 0.0147], ["N", 0.3363, 0.5069, 0.0196], ["N", 0.4938, 0.83, 0.0136], ["N", 0.4987, 0.3289, 0.0147], ["N", 0.6569, 0.6566, 0.0116], ["N", 0.8316, 0.0017, 0.0097], ["N", 0.6636, 0.1619, 0.0109], ["N", 0.8322, 0.4979, 0.0111], ["N", 0.9936, 0.831, 0.0138], ["N", 0.0125, 0.3292, 0.0176], ["Ga", 0.1635, 0.6642, 0.0559], ["Ga", 0.3337, 0.9995, 0.0556], ["Ga", 0.1672, 0.166, 0.0564], ["Ga", 0.3339, 0.5007, 0.0591], ["Ga", 0.4992, 0.8335, 0.0557], ["Ga", 0.5002, 0.3329, 0.0559], ["Ga", 0.6646, 0.6647, 0.0552], ["Ga", 0.8336, 0.0016, 0.0545], ["Ga", 0.6661, 0.1658, 0.0543], ["Ga", 0.8335, 0.4993, 0.0547], ["Ga", 0.9993, 0.8333, 0.056], ["Ga", 0.0016, 0.3334, 0.0574], ["N", 0.0, 0.5, 0.0694], ["N", 0.1667, 0.8333, 0.0694], ["N", 0.0, 0.0, 0.0694], ["N", 0.1667, 0.3333, 0.0694], ["N", 0.3333, 0.6667, 0.0694], ["N", 0.3333, 0.1667, 0.0694], ["N", 0.5, 0.5, 0.0694], ["N", 0.6667, 0.8333, 0.0694], ["N", 0.5, 0.0, 0.0694], ["N", 0.6667, 0.3333, 0.0694], ["N", 0.8333, 0.6667, 0.0694], ["N", 0.8333, 0.1667, 0.0694], ["Ga", 0.0, 0.5, 0.1114], ["Ga", 0.1667, 0.8333, 0.1114], ["Ga", 0.0, 0.0, 0.1114], ["Ga", 0.1667, 0.3333, 0.1114], ["Ga", 0.3333, 0.6667, 0.1114], ["Ga", 0.3333, 0.1667, 0.1114], ["Ga", 0.5, 0.5, 0.1114], ["Ga", 0.6667, 0.8333, 0.1114], ["Ga", 0.5, 0.0, 0.1114], ["Ga", 0.6667, 0.3333, 0.1114], ["Ga", 0.8333, 0.6667, 0.1114], ["Ga", 0.8333, 0.1667, 0.1114], ["N", 0.1667, 0.6667, 0.1251], ["N", 0.3333, 1.0, 0.1251], ["N", 0.1667, 0.1667, 0.1251], ["N", 0.3333, 0.5, 0.1251], ["N", 0.5, 0.8333, 0.1251], ["N", 0.5, 0.3333, 0.1251], ["N", 0.6667, 0.6667, 0.1251], ["N", 0.8333, 1.0, 0.1251], ["N", 0.6667, 0.1667, 0.1251], ["N", 0.8333, 0.5, 0.1251], ["N", 0.0, 0.8333, 0.1251], ["N", 1.0, 0.3333, 0.1251], ["Ga", 0.1667, 0.6667, 0.1671], ["Ga", 0.3333, 1.0, 0.1671], ["Ga", 0.1667, 0.1667, 0.1671], ["Ga", 0.3333, 0.5, 0.1671], ["Ga", 0.5, 0.8333, 0.1671], ["Ga", 0.5, 0.3333, 0.1671], ["Ga", 0.6667, 0.6667, 0.1671], ["Ga", 0.8333, 1.0, 0.1671], ["Ga", 0.6667, 0.1667, 0.1671], ["Ga", 0.8333, 0.5, 0.1671], ["Ga", 0.0, 0.8333, 0.1671], ["Ga", 1.0, 0.3333, 0.1671], ["N", 0.0, 0.5, 0.1808], ["N", 0.1667, 0.8333, 0.1808], ["N", 0.0, 0.0, 0.1808], ["N", 0.1667, 0.3333, 0.1808], ["N", 0.3333, 0.6667, 0.1808], ["N", 0.3333, 0.1667, 0.1808], ["N", 0.5, 0.5, 0.1808], ["N", 0.6667, 0.8333, 0.1808], ["N", 0.5, 0.0, 0.1808], ["N", 0.6667, 0.3333, 0.1808], ["N", 0.8333, 0.6667, 0.1808], ["N", 0.8333, 0.1667, 0.1808], ["Ga", 0.0, 0.5, 0.2228], ["Ga", 0.1667, 0.8333, 0.2228], ["Ga", 0.0, 0.0, 0.2228], ["Ga", 0.1667, 0.3333, 0.2228], ["Ga", 0.3333, 0.6667, 0.2228], ["Ga", 0.3333, 0.1667, 0.2228], ["Ga", 0.5, 0.5, 0.2228], ["Ga", 0.6667, 0.8333, 0.2228], ["Ga", 0.5, 0.0, 0.2228], ["Ga", 0.6667, 0.3333, 0.2228], ["Ga", 0.8333, 0.6667, 0.2228], ["Ga", 0.8333, 0.1667, 0.2228], ["N", 0.1667, 0.6667, 0.2365], ["N", 0.3333, 1.0, 0.2365], ["N", 0.1667, 0.1667, 0.2365], ["N", 0.3333, 0.5, 0.2365], ["N", 0.5, 0.8333, 0.2365], ["N", 0.5, 0.3333, 0.2365], ["N", 0.6667, 0.6667, 0.2365], ["N", 0.8333, 1.0, 0.2365], ["N", 0.6667, 0.1667, 0.2365], ["N", 0.8333, 0.5, 0.2365], ["N", 0.0, 0.8333, 0.2365], ["N", 1.0, 0.3333, 0.2365], ["H", 0.3333, 1.0, 0.2583], ["H", 0.1667, 0.1667, 0.2583], ["H", 0.3333, 0.5, 0.2583], ["H", 0.5, 0.8333, 0.2583], ["H", 0.6667, 0.6667, 0.2583], ["H", 0.6667, 0.1667, 0.2583], ["H", 0.8333, 0.5, 0.2583], ["H", 0.0, 0.8333, 0.2583], ["H", 1.0, 0.3333, 0.2583], ["Si", 0.6936, 0.3403, 0.846], ["Si", 0.2226, 0.1648, 0.6678], ["O", 0.8954, 0.1372, 0.9297], ["Si", 0.8112, 0.7538, 0.9211], ["Si", 0.794, 0.3179, 0.6638], ["O", 0.4698, 0.4904, 0.8759], ["O", 0.5626, 0.5572, 0.8234], ["O", 0.2632, 0.2276, 0.8621], ["O", 0.2193, 0.9894, 0.8057], ["Si", 0.0413, 0.4401, 0.776], ["N", 0.4975, 0.1262, 0.9171], ["O", 0.6401, 0.6882, 0.7278], ["O", 0.9605, 0.3904, 0.9106], ["N", 0.0345, 0.2433, 0.8483], ["O", 0.4222, 0.8924, 0.8482], ["Si", 0.5338, 0.1204, 0.7025], ["Si", 0.4538, 0.5519, 0.8459], ["O", 0.0864, 0.3645, 0.6925], ["Si", 0.4984, 0.2416, 0.9396], ["Si", 0.9198, 0.1077, 0.7591], ["Si", 0.0581, 0.3003, 0.6614], ["O", 0.6527, 0.5081, 0.6867], ["O", 0.0316, 0.0813, 0.8908], ["O", 0.4592, 0.7928, 0.7563], ["O", 0.6794, 0.6038, 0.914], ["O", 0.0607, 0.0153, 0.9596], ["O", 0.7848, 0.6354, 0.6397], ["N", 0.4402, 0.2759, 0.8158], ["O", 0.7254, 0.5006, 0.737], ["Si", 0.7629, 0.3877, 0.7586], ["Si", 0.5844, 0.9334, 0.7403], ["O", 0.008, 0.6991, 0.7332], ["N", 0.529, 0.265, 0.7083], ["Si", 0.6924, 0.4019, 0.7068], ["Si", 0.4708, 0.8037, 0.829], ["O", 0.4833, 0.706, 0.8531], ["N", 0.4187, 0.5853, 0.6902], ["Si", 0.3755, 0.4727, 0.6623], ["Si", 0.0831, 0.7723, 0.8897], ["O", 0.2343, 0.806, 0.769], ["Si", 0.0276, 0.86, 0.9485], ["O", 0.5867, 0.8683, 0.7085], ["O", 0.3682, 0.0793, 0.8602], ["O", 0.6124, 0.1892, 0.8294], ["Mg", 0.2187, 0.205, 0.9444], ["O", 0.314, 0.3246, 0.6802], ["O", 0.4463, 0.0382, 0.7873], ["N", 0.0013, 0.0652, 0.7364], ["Si", 0.1658, 0.1176, 0.7315], ["N", 0.6856, 0.3559, 0.6427], ["O", 0.923, 0.7463, 0.6857], ["Si", 0.7538, 0.0085, 0.7975], ["N", 0.4343, 0.9145, 0.9563], ["O", 0.2738, 0.2851, 0.7376], ["O", 0.0748, 0.4453, 0.8099], ["O", 0.6013, 0.7914, 0.961], ["Si", 0.5254, 0.1905, 0.8018], ["O", 0.6795, 0.1636, 0.6817], ["O", 0.1338, 0.6932, 0.6879], ["Si", 0.8375, 0.7834, 0.6608], ["O", 0.4213, 0.5581, 0.9247], ["O", 0.7838, 0.879, 0.9115], ["N", 0.2661, 0.86, 0.9007], ["Si", 0.9568, 0.6754, 0.7686], ["Si", 0.6788, 0.6112, 0.7511], ["Si", 0.179, 0.6937, 0.6527], ["N", 0.9878, 0.8148, 0.913], ["O", 0.1977, 0.555, 0.7617], ["O", 0.147, 0.3527, 0.9349], ["Si", 0.39, 0.9667, 0.9255], ["O", 0.2137, 0.4121, 0.6418], ["Si", 0.8749, 0.0424, 0.9015], ["N", 0.8991, 0.2645, 0.6459], ["O", 0.4529, 0.3449, 0.9221], ["N", 0.2059, 0.8499, 0.6409], ["O", 0.6186, 0.8812, 0.8127], ["O", 0.0355, 0.9876, 0.839], ["O", 0.7243, 0.4657, 0.8237], ["N", 0.6963, 0.7949, 0.6696], ["Si", 0.4098, 0.2352, 0.8518], ["N", 0.321, 0.3808, 0.9722], ["O", 0.8536, 0.7567, 0.9571], ["Si", 0.1373, 0.4148, 0.8381], ["Si", 0.5124, 0.4992, 0.9085], ["Si", 0.284, 0.9716, 0.7755], ["Mg", 0.4376, 0.266, 0.7451], ["Si", 0.5828, 0.7181, 0.697], ["O", 0.3213, 0.6897, 0.6433], ["N", 0.5018, 0.4842, 0.6398], ["O", 0.2967, 0.4564, 0.8342], ["N", 0.7307, 0.0194, 0.7612], ["O", 0.1232, 0.5058, 0.8644], ["N", 0.3175, 0.1294, 0.644], ["Si", 0.8589, 0.195, 0.8501], ["Si", 0.0859, 0.8827, 0.8242], ["O", 0.5545, 0.5103, 0.7728], ["N", 0.916, 0.3293, 0.9679], ["N", 0.9236, 0.5025, 0.7731], ["N", 0.135, 0.8278, 0.855], ["O", 0.3469, 0.7114, 0.8064], ["Si", 0.2969, 0.4817, 0.9486], ["Si", 0.4511, 0.7737, 0.956], ["O", 0.9126, 0.0387, 0.7921], ["O", 0.1816, 0.068, 0.6969], ["O", 0.4983, 0.0088, 0.6369], ["O", 0.7904, 0.1363, 0.8197], ["Si", 0.3096, 0.9183, 0.8643], ["Mg", 0.2538, 0.4228, 0.7147], ["Si", 0.3121, 0.714, 0.7726], ["O", 0.9774, 0.6048, 0.8879], ["O", 0.5363, 0.0449, 0.7328], ["Si", 0.9739, 0.3051, 0.9367], ["O", 0.129, 0.8129, 0.962], ["N", 0.2578, 0.0428, 0.7469], ["O", 0.8209, 0.6993, 0.7689], ["Mg", 0.5797, 0.9474, 0.6693], ["O", 0.3542, 0.1515, 0.9605], ["O", 0.9415, 0.903, 0.6395], ["Si", 0.3537, 0.9968, 0.6519], ["Si", 0.6471, 0.4836, 0.6526], ["Si", 0.0946, 0.1321, 0.8578], ["O", 0.7971, 0.0753, 0.8757], ["Si", 0.9752, 0.4619, 0.8799], ["Si", 0.5814, 0.4414, 0.8039], ["O", 0.7614, 0.3052, 0.7314], ["O", 0.9821, 0.2831, 0.7642], ["O", 0.5672, 0.3275, 0.8674], ["O", 0.6295, 0.3395, 0.9598], ["N", 0.3028, 0.6264, 0.9627], ["Mg", 0.2182, 0.907, 0.7098], ["O", 0.0797, 0.163, 0.6561], ["N", 0.6143, 0.3205, 0.7781], ["N", 0.8388, 0.3396, 0.8596], ["Si", 0.9687, 0.6348, 0.698], ["N", 0.8556, 0.4605, 0.689], ["O", 0.0102, 0.7553, 0.8007], ["O", 0.0394, 0.5629, 0.6395], ["N", 0.3969, 0.9823, 0.6861]]}, "structure_after_r2scan": {"lattice_angstrom": [[9.567, 5.524, 0.0], [-9.567, 5.524, 0.0], [0.0, 0.0, 46.638]], "sites_fractional": [["Ga", 0.0052, 0.5095, 0.6009], ["Ga", 0.1709, 0.8388, 0.6008], ["Ga", 0.9963, 0.9939, 0.6055], ["Ga", 0.1749, 0.3444, 0.6013], ["Ga", 0.3311, 0.6714, 0.603], ["Ga", 0.3328, 0.1674, 0.6039], ["Ga", 0.499, 0.5002, 0.6003], ["Ga", 0.6713, 0.8367, 0.5973], ["Ga", 0.5031, 0.0055, 0.5984], ["Ga", 0.6669, 0.3333, 0.6022], ["Ga", 0.8359, 0.6681, 0.6009], ["Ga", 0.8439, 0.1851, 0.6057], ["N", 0.1715, 0.673, 0.5861], ["N", 0.3364, 0.0066, 0.5863], ["N", 0.1632, 0.1677, 0.5903], ["N", 0.3378, 0.509, 0.5873], ["N", 0.5025, 0.8342, 0.5883], ["N", 0.4993, 0.3319, 0.5875], ["N", 0.669, 0.6698, 0.5872], ["N", 0.8371, 0.0102, 0.5906], ["N", 0.6754, 0.1718, 0.5882], ["N", 0.8344, 0.5018, 0.5874], ["N", 0.0014, 0.8345, 0.5875], ["N", 0.0075, 0.3418, 0.588], ["Ga", 0.1673, 0.6675, 0.5455], ["Ga", 0.3328, 0.0011, 0.5455], ["Ga", 0.1665, 0.1663, 0.5474], ["Ga", 0.3336, 0.5014, 0.5459], ["Ga", 0.4987, 0.8323, 0.5457], ["Ga", 0.4995, 0.3316, 0.5463], ["Ga", 0.667, 0.6661, 0.5453], ["Ga", 0.8361, 0.0038, 0.5469], ["Ga", 0.6693, 0.1686, 0.5464], ["Ga", 0.8336, 0.5001, 0.5461], ["Ga", 0.0006, 0.8335, 0.5462], ["Ga", 0.001, 0.3346, 0.5464], ["N", 0.0, 0.5, 0.5322], ["N", 0.1667, 0.8333, 0.5322], ["N", 0.0, 0.0, 0.5322], ["N", 0.1667, 0.3333, 0.5322], ["N", 0.3333, 0.6667, 0.5322], ["N", 0.3333, 0.1667, 0.5322], ["N", 0.5, 0.5, 0.5322], ["N", 0.6667, 0.8333, 0.5322], ["N", 0.5, 0.0, 0.5322], ["N", 0.6667, 0.3333, 0.5322], ["N", 0.8333, 0.6667, 0.5322], ["N", 0.8333, 0.1667, 0.5322], ["Ga", 0.0, 0.5, 0.4902], ["Ga", 0.1667, 0.8333, 0.4902], ["Ga", 0.0, 0.0, 0.4902], ["Ga", 0.1667, 0.3333, 0.4902], ["Ga", 0.3333, 0.6667, 0.4902], ["Ga", 0.3333, 0.1667, 0.4902], ["Ga", 0.5, 0.5, 0.4902], ["Ga", 0.6667, 0.8333, 0.4902], ["Ga", 0.5, 0.0, 0.4902], ["Ga", 0.6667, 0.3333, 0.4902], ["Ga", 0.8333, 0.6667, 0.4902], ["Ga", 0.8333, 0.1667, 0.4902], ["N", 0.1667, 0.6667, 0.4765], ["N", 0.3333, 1.0, 0.4765], ["N", 0.1667, 0.1667, 0.4765], ["N", 0.3333, 0.5, 0.4765], ["N", 0.5, 0.8333, 0.4765], ["N", 0.5, 0.3333, 0.4765], ["N", 0.6667, 0.6667, 0.4765], ["N", 0.8333, 1.0, 0.4765], ["N", 0.6667, 0.1667, 0.4765], ["N", 0.8333, 0.5, 0.4765], ["N", 0.0, 0.8333, 0.4765], ["N", 1.0, 0.3333, 0.4765], ["Ga", 0.1667, 0.6667, 0.4345], ["Ga", 0.3333, 1.0, 0.4345], ["Ga", 0.1667, 0.1667, 0.4345], ["Ga", 0.3333, 0.5, 0.4345], ["Ga", 0.5, 0.8333, 0.4345], ["Ga", 0.5, 0.3333, 0.4345], ["Ga", 0.6667, 0.6667, 0.4345], ["Ga", 0.8333, 1.0, 0.4345], ["Ga", 0.6667, 0.1667, 0.4345], ["Ga", 0.8333, 0.5, 0.4345], ["Ga", 0.0, 0.8333, 0.4345], ["Ga", 1.0, 0.3333, 0.4345], ["N", 0.0, 0.5, 0.4208], ["N", 0.1667, 0.8333, 0.4208], ["N", 0.0, 0.0, 0.4208], ["N", 0.1667, 0.3333, 0.4208], ["N", 0.3333, 0.6667, 0.4208], ["N", 0.3333, 0.1667, 0.4208], ["N", 0.5, 0.5, 0.4208], ["N", 0.6667, 0.8333, 0.4208], ["N", 0.5, 0.0, 0.4208], ["N", 0.6667, 0.3333, 0.4208], ["N", 0.8333, 0.6667, 0.4208], ["N", 0.8333, 0.1667, 0.4208], ["Ga", 0.0, 0.5, 0.3789], ["Ga", 0.1667, 0.8333, 0.3789], ["Ga", 0.0, 0.0, 0.3789], ["Ga", 0.1667, 0.3333, 0.3789], ["Ga", 0.3333, 0.6667, 0.3789], ["Ga", 0.3333, 0.1667, 0.3789], ["Ga", 0.5, 0.5, 0.3789], ["Ga", 0.6667, 0.8333, 0.3789], ["Ga", 0.5, 0.0, 0.3789], ["Ga", 0.6667, 0.3333, 0.3789], ["Ga", 0.8333, 0.6667, 0.3789], ["Ga", 0.8333, 0.1667, 0.3789], ["N", 0.1667, 0.6667, 0.3651], ["N", 0.3333, 1.0, 0.3651], ["N", 0.1667, 0.1667, 0.3651], ["N", 0.3333, 0.5, 0.3651], ["N", 0.5, 0.8333, 0.3651], ["N", 0.5, 0.3333, 0.3651], ["N", 0.6667, 0.6667, 0.3651], ["N", 0.8333, 1.0, 0.3651], ["N", 0.6667, 0.1667, 0.3651], ["N", 0.8333, 0.5, 0.3651], ["N", 0.0, 0.8333, 0.3651], ["N", 1.0, 0.3333, 0.3651], ["H", 0.3333, 1.0, 0.3433], ["H", 0.1667, 0.1667, 0.3433], ["H", 0.3333, 0.5, 0.3433], ["H", 0.5, 0.8333, 0.3433], ["H", 0.6667, 0.6667, 0.3433], ["H", 0.6667, 0.1667, 0.3433], ["H", 0.8333, 0.5, 0.3433], ["H", 0.0, 0.8333, 0.3433], ["H", 1.0, 0.3333, 0.3433], ["Ga", 0.9904, 0.4752, 0.9979], ["Ga", 0.1605, 0.8248, 0.0009], ["Ga", 0.0017, 0.0007, 0.9997], ["Ga", 0.181, 0.3362, 0.0039], ["Ga", 0.3176, 0.6541, 0.0042], ["Ga", 0.334, 0.1617, 0.0004], ["Ga", 0.4738, 0.4798, 0.0002], ["Ga", 0.6592, 0.8266, 0.9996], ["Ga", 0.4923, 0.9913, 0.9969], ["Ga", 0.6606, 0.3293, 0.9975], ["Ga", 0.8267, 0.6643, 1.0], ["Ga", 0.845, 0.1852, 0.9974], ["N", 0.15, 0.6545, 0.0137], ["N", 0.3298, 0.9918, 0.0132], ["N", 0.1668, 0.1593, 0.0145], ["N", 0.3344, 0.5054, 0.0194], ["N", 0.4928, 0.8291, 0.0136], ["N", 0.4972, 0.3281, 0.0145], ["N", 0.6558, 0.6556, 0.0116], ["N", 0.8308, 0.0011, 0.0097], ["N", 0.6629, 0.1612, 0.0108], ["N", 0.8301, 0.4965, 0.011], ["N", 0.9929, 0.8299, 0.0136], ["N", 0.0113, 0.3289, 0.0175], ["Ga", 0.1633, 0.6641, 0.0557], ["Ga", 0.3339, 0.9993, 0.0553], ["Ga", 0.1669, 0.1658, 0.0562], ["Ga", 0.3337, 0.5006, 0.0588], ["Ga", 0.4991, 0.8336, 0.0556], ["Ga", 0.5001, 0.333, 0.0557], ["Ga", 0.6643, 0.6643, 0.0549], ["Ga", 0.8336, 0.0017, 0.0543], ["Ga", 0.6657, 0.1655, 0.0541], ["Ga", 0.8331, 0.4993, 0.0545], ["Ga", 0.9991, 0.8331, 0.0557], ["Ga", 0.0016, 0.3334, 0.0573], ["N", 0.0, 0.5, 0.0694], ["N", 0.1667, 0.8333, 0.0694], ["N", 0.0, 0.0, 0.0694], ["N", 0.1667, 0.3333, 0.0694], ["N", 0.3333, 0.6667, 0.0694], ["N", 0.3333, 0.1667, 0.0694], ["N", 0.5, 0.5, 0.0694], ["N", 0.6667, 0.8333, 0.0694], ["N", 0.5, 0.0, 0.0694], ["N", 0.6667, 0.3333, 0.0694], ["N", 0.8333, 0.6667, 0.0694], ["N", 0.8333, 0.1667, 0.0694], ["Ga", 0.0, 0.5, 0.1114], ["Ga", 0.1667, 0.8333, 0.1114], ["Ga", 0.0, 0.0, 0.1114], ["Ga", 0.1667, 0.3333, 0.1114], ["Ga", 0.3333, 0.6667, 0.1114], ["Ga", 0.3333, 0.1667, 0.1114], ["Ga", 0.5, 0.5, 0.1114], ["Ga", 0.6667, 0.8333, 0.1114], ["Ga", 0.5, 0.0, 0.1114], ["Ga", 0.6667, 0.3333, 0.1114], ["Ga", 0.8333, 0.6667, 0.1114], ["Ga", 0.8333, 0.1667, 0.1114], ["N", 0.1667, 0.6667, 0.1251], ["N", 0.3333, 1.0, 0.1251], ["N", 0.1667, 0.1667, 0.1251], ["N", 0.3333, 0.5, 0.1251], ["N", 0.5, 0.8333, 0.1251], ["N", 0.5, 0.3333, 0.1251], ["N", 0.6667, 0.6667, 0.1251], ["N", 0.8333, 1.0, 0.1251], ["N", 0.6667, 0.1667, 0.1251], ["N", 0.8333, 0.5, 0.1251], ["N", 0.0, 0.8333, 0.1251], ["N", 1.0, 0.3333, 0.1251], ["Ga", 0.1667, 0.6667, 0.1671], ["Ga", 0.3333, 1.0, 0.1671], ["Ga", 0.1667, 0.1667, 0.1671], ["Ga", 0.3333, 0.5, 0.1671], ["Ga", 0.5, 0.8333, 0.1671], ["Ga", 0.5, 0.3333, 0.1671], ["Ga", 0.6667, 0.6667, 0.1671], ["Ga", 0.8333, 1.0, 0.1671], ["Ga", 0.6667, 0.1667, 0.1671], ["Ga", 0.8333, 0.5, 0.1671], ["Ga", 0.0, 0.8333, 0.1671], ["Ga", 1.0, 0.3333, 0.1671], ["N", 0.0, 0.5, 0.1808], ["N", 0.1667, 0.8333, 0.1808], ["N", 0.0, 0.0, 0.1808], ["N", 0.1667, 0.3333, 0.1808], ["N", 0.3333, 0.6667, 0.1808], ["N", 0.3333, 0.1667, 0.1808], ["N", 0.5, 0.5, 0.1808], ["N", 0.6667, 0.8333, 0.1808], ["N", 0.5, 0.0, 0.1808], ["N", 0.6667, 0.3333, 0.1808], ["N", 0.8333, 0.6667, 0.1808], ["N", 0.8333, 0.1667, 0.1808], ["Ga", 0.0, 0.5, 0.2228], ["Ga", 0.1667, 0.8333, 0.2228], ["Ga", 0.0, 0.0, 0.2228], ["Ga", 0.1667, 0.3333, 0.2228], ["Ga", 0.3333, 0.6667, 0.2228], ["Ga", 0.3333, 0.1667, 0.2228], ["Ga", 0.5, 0.5, 0.2228], ["Ga", 0.6667, 0.8333, 0.2228], ["Ga", 0.5, 0.0, 0.2228], ["Ga", 0.6667, 0.3333, 0.2228], ["Ga", 0.8333, 0.6667, 0.2228], ["Ga", 0.8333, 0.1667, 0.2228], ["N", 0.1667, 0.6667, 0.2365], ["N", 0.3333, 1.0, 0.2365], ["N", 0.1667, 0.1667, 0.2365], ["N", 0.3333, 0.5, 0.2365], ["N", 0.5, 0.8333, 0.2365], ["N", 0.5, 0.3333, 0.2365], ["N", 0.6667, 0.6667, 0.2365], ["N", 0.8333, 1.0, 0.2365], ["N", 0.6667, 0.1667, 0.2365], ["N", 0.8333, 0.5, 0.2365], ["N", 0.0, 0.8333, 0.2365], ["N", 1.0, 0.3333, 0.2365], ["H", 0.3333, 1.0, 0.2583], ["H", 0.1667, 0.1667, 0.2583], ["H", 0.3333, 0.5, 0.2583], ["H", 0.5, 0.8333, 0.2583], ["H", 0.6667, 0.6667, 0.2583], ["H", 0.6667, 0.1667, 0.2583], ["H", 0.8333, 0.5, 0.2583], ["H", 0.0, 0.8333, 0.2583], ["H", 1.0, 0.3333, 0.2583], ["Si", 0.6823, 0.3295, 0.8451], ["Si", 0.2107, 0.1551, 0.6675], ["O", 0.8935, 0.1322, 0.9326], ["Si", 0.8073, 0.7444, 0.9214], ["Si", 0.7834, 0.31, 0.664], ["O", 0.4474, 0.4721, 0.8771], ["O", 0.5496, 0.5458, 0.8261], ["O", 0.2499, 0.2102, 0.8633], ["O", 0.1955, 0.982, 0.8056], ["Si", 0.0219, 0.4264, 0.7764], ["N", 0.4806, 0.1194, 0.9163], ["O", 0.6248, 0.6784, 0.7282], ["O", 0.9452, 0.375, 0.9099], ["N", 0.0186, 0.2258, 0.8489], ["O", 0.4158, 0.8846, 0.8467], ["Si", 0.5214, 0.1121, 0.7025], ["Si", 0.4333, 0.5348, 0.8469], ["O", 0.0744, 0.3532, 0.6919], ["Si", 0.4907, 0.2353, 0.9396], ["Si", 0.9006, 0.095, 0.7595], ["Si", 0.0472, 0.2911, 0.6609], ["O", 0.6424, 0.5008, 0.687], ["O", 0.0256, 0.0757, 0.8933], ["O", 0.434, 0.7833, 0.7559], ["O", 0.674, 0.5972, 0.913], ["O", 0.0553, 0.0087, 0.9591], ["O", 0.7728, 0.6278, 0.6399], ["N", 0.4273, 0.2691, 0.8163], ["O", 0.7127, 0.4949, 0.7375], ["Si", 0.7465, 0.3806, 0.759], ["Si", 0.5663, 0.9224, 0.7409], ["O", 0.002, 0.6883, 0.7327], ["N", 0.5172, 0.2575, 0.7076], ["Si", 0.681, 0.3944, 0.7074], ["Si", 0.4551, 0.7847, 0.8288], ["O", 0.4566, 0.6865, 0.8543], ["N", 0.4053, 0.5757, 0.6901], ["Si", 0.3648, 0.4642, 0.6624], ["Si", 0.0775, 0.7607, 0.8894], ["O", 0.2084, 0.7916, 0.7711], ["Si", 0.0257, 0.854, 0.9482], ["O", 0.5713, 0.8582, 0.7091], ["O", 0.3616, 0.0682, 0.8589], ["O", 0.6054, 0.1838, 0.8269], ["Mg", 0.2141, 0.2013, 0.9428], ["O", 0.3012, 0.3146, 0.6798], ["O", 0.4235, 0.0294, 0.787], ["N", 0.9793, 0.0567, 0.7351], ["Si", 0.1436, 0.1045, 0.7312], ["N", 0.6767, 0.3492, 0.6424], ["O", 0.9136, 0.739, 0.6856], ["Si", 0.736, 0.985, 0.7985], ["N", 0.4388, 0.9132, 0.9553], ["O", 0.2566, 0.2714, 0.7373], ["O", 0.0556, 0.4265, 0.8103], ["O", 0.5999, 0.7866, 0.9614], ["Si", 0.5082, 0.1828, 0.8011], ["O", 0.6684, 0.1556, 0.6817], ["O", 0.1227, 0.6839, 0.6871], ["Si", 0.8244, 0.7751, 0.6613], ["O", 0.421, 0.5601, 0.9253], ["O", 0.7807, 0.8717, 0.9138], ["N", 0.261, 0.8486, 0.9001], ["Si", 0.9513, 0.6693, 0.7686], ["Si", 0.6748, 0.6116, 0.7516], ["Si", 0.1694, 0.6855, 0.6523], ["N", 0.9831, 0.8047, 0.913], ["O", 0.1774, 0.5429, 0.7622], ["O", 0.1436, 0.3553, 0.934], ["Si", 0.3821, 0.9587, 0.925], ["O", 0.2039, 0.4047, 0.6414], ["Si", 0.8696, 0.036, 0.9043], ["N", 0.8886, 0.2572, 0.6455], ["O", 0.4463, 0.3419, 0.9232], ["N", 0.1975, 0.8422, 0.6404], ["O", 0.6013, 0.8477, 0.8119], ["O", 0.0159, 0.9693, 0.8417], ["O", 0.714, 0.4578, 0.8236], ["N", 0.6833, 0.7879, 0.67], ["Si", 0.3981, 0.2241, 0.852], ["N", 0.3152, 0.3779, 0.9718], ["O", 0.8518, 0.7455, 0.9575], ["Si", 0.1206, 0.3966, 0.8381], ["Si", 0.5053, 0.4939, 0.9086], ["Si", 0.2606, 0.9608, 0.7759], ["Mg", 0.4177, 0.2461, 0.7439], ["Si", 0.5683, 0.7088, 0.6974], ["O", 0.3108, 0.6806, 0.6426], ["N", 0.491, 0.475, 0.6398], ["O", 0.2797, 0.4366, 0.8338], ["N", 0.7107, 0.002, 0.7626], ["O", 0.1103, 0.4904, 0.8643], ["N", 0.3058, 0.1198, 0.6436], ["Si", 0.8429, 0.1765, 0.8519], ["Si", 0.069, 0.8698, 0.825], ["O", 0.5593, 0.5215, 0.7755], ["N", 0.9165, 0.3322, 0.968], ["N", 0.9087, 0.4934, 0.7733], ["N", 0.1274, 0.8171, 0.8548], ["O", 0.3284, 0.6952, 0.8066], ["Si", 0.2926, 0.481, 0.9484], ["Si", 0.4511, 0.7697, 0.9551], ["O", 0.8979, 0.0261, 0.7924], ["O", 0.1643, 0.0577, 0.6964], ["O", 0.4897, 0.0013, 0.6372], ["O", 0.7617, 0.0963, 0.824], ["Si", 0.3025, 0.9077, 0.8634], ["Mg", 0.2418, 0.4113, 0.7143], ["Si", 0.2903, 0.7016, 0.7733], ["O", 0.9678, 0.5937, 0.8875], ["O", 0.525, 0.0382, 0.7329], ["Si", 0.9699, 0.3027, 0.9368], ["O", 0.1316, 0.8125, 0.9617], ["N", 0.2338, 0.026, 0.7464], ["O", 0.8246, 0.7065, 0.7662], ["Mg", 0.5797, 0.9435, 0.6697], ["O", 0.3477, 0.149, 0.9608], ["O", 0.923, 0.8915, 0.6385], ["Si", 0.3441, 0.9886, 0.6522], ["Si", 0.6367, 0.4752, 0.653], ["Si", 0.0812, 0.1178, 0.8593], ["O", 0.7874, 0.0674, 0.8796], ["Si", 0.9619, 0.4488, 0.8793], ["Si", 0.5699, 0.4359, 0.8048], ["O", 0.7476, 0.3005, 0.7316], ["O", 0.9586, 0.2691, 0.7646], ["O", 0.5568, 0.3161, 0.867], ["O", 0.6251, 0.3305, 0.9594], ["N", 0.3005, 0.626, 0.9628], ["Mg", 0.2017, 0.896, 0.7095], ["O", 0.0697, 0.1545, 0.6542], ["N", 0.5944, 0.3126, 0.7773], ["N", 0.826, 0.3257, 0.8589], ["Si", 0.9583, 0.6254, 0.6978], ["N", 0.8436, 0.4522, 0.6889], ["O", 0.9917, 0.7411, 0.8022], ["O", 0.0299, 0.5562, 0.6388], ["N", 0.3837, 0.9741, 0.6864]]}, "definitions": "The barrier for holes is the channel's valence edge less the insulator's, and that for electrons is the insulator's conduction edge less the channel's. By our own rule, the glass's valence edge passes over one filled level for every 20 anions, which in oxides usually puts it 0.2 to 0.7 eV under the highest, and with nitrogen can put it further. Its conduction edge passes over up to as many empty levels that are spread over fewer than ten atoms.", "run_times": ["r²SCAN and HSE06 on the channel's crystal (4 atoms): 11 s on 16 vCPUs (Intel Xeon).", "melt, quench and vibrations of the glass with PET-MAD, 6 runs (127 atoms): 2,541 to 2,855 s each on 4 vCPUs (AMD EPYC).", "r²SCAN relaxation of the glass in the DFT code, 6 runs (127 atoms): 111 to 355 s each on 16 vCPUs (AMD EPYC, Intel Xeon).", "levels of the glass in the DFT code, once with HSE06 and twice with dielectric-dependent PBE0, 6 runs (127 atoms): 191 to 591 s each on 16 vCPUs (AMD EPYC, Intel Xeon).", "melt and quench of the insulator on the channel with PET-MAD, 10 runs (306 atoms): 880 to 1,679 s each on 16 vCPUs (AMD EPYC, Intel Xeon).", "r²SCAN relaxation of the stack in the DFT code, 10 runs (396 atoms): 346 to 1,397 s each on 16 vCPUs (AMD EPYC, Intel Xeon)."]}